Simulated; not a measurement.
{"formula": "LaRu2", "space_group": "Fd-3m", "property": "formation and cohesive energy", "units": {"formation energy": "eV per atom", "cohesive energy": "eV per atom"}, "notes": ["The measured volume is a single paper's, mostly at room temperature, and other papers' can differ from it by 1 or 2%.", "These energies are for 0 K, without zero-point motion, and without spin–orbit coupling unless their method names it.", "The starting structure is a measured one from the Crystallography Open Database, with 6 atoms in the primitive cell.", "Each ground state has the lowest of a few collinear magnetic orders, which needn't be the real crystal's.", "A method without structure_from relaxed the crystal itself. Its time sums all of its runs on this crystal, with any search of magnetic orders. A method with structure_from starts from that ground state, whose runs its time leaves out, and so does one with relaxed_again_from, which then relaxes the crystal by its own method. Runs on elements and free atoms, which many crystals share, are mostly left out too. Machines differ, so like runs' times can differ severalfold. K-points are counted before symmetry."], "calculated": {"learned potentials": [{"method": "MACE-MPA-0 (a learned potential that was trained on PBE), at its own relaxed structure and not DFT's", "program": "UPET 0.3.1; MACE 0.3.16; ASE 3.30", "values": {"formation energy": -0.133}, "vCPU_hours": 0.25, "longest_run": "The learned potentials MACE-MPA-0, PET-MAD, PET-OMat and PET-OMATPES, relaxation in each (4 atoms): 41 s on 4 vCPUs (AMD EPYC)", "time_is_shared_with": ["PET-OMATPES", "PET-OMat"]}, {"method": "PET-OMat (a learned potential that was trained on PBE), at its own relaxed structure and not DFT's", "program": "UPET 0.3.1; MACE 0.3.16; ASE 3.30", "values": {"formation energy": -0.09}, "vCPU_hours": 0.25, "longest_run": "The learned potentials MACE-MPA-0, PET-MAD, PET-OMat and PET-OMATPES, relaxation in each (4 atoms): 41 s on 4 vCPUs (AMD EPYC)", "time_is_shared_with": ["PET-OMATPES", "MACE-MPA-0"]}, {"method": "PET-OMATPES (a learned potential that was trained on r²SCAN), at its own relaxed structure and not DFT's", "program": "UPET 0.3.1; MACE 0.3.16; ASE 3.30", "values": {"formation energy": -0.138}, "vCPU_hours": 0.25, "longest_run": "The learned potentials MACE-MPA-0, PET-MAD, PET-OMat and PET-OMATPES, relaxation in each (4 atoms): 41 s on 4 vCPUs (AMD EPYC)", "time_is_shared_with": ["PET-OMat", "MACE-MPA-0"]}], "the local density approximation": [{"method": "LDA", "program": "our DFT code", "notes": ["Its PAW files were made for PBE, and in tests two programs' LDA formation energies typically differed by 0.01 eV per atom, and by 0.02 in oxides."], "values": {"formation energy": -0.059}, "volume_above_measured_percent": -6.4, "magnetic_order": "none", "vCPU_hours": 0.13, "longest_run": "Our DFT code, LDA single point (12 atoms, 216 k-points, spin-polarised, light settings): 12 s on 4 vCPUs (AMD EPYC)"}], "GGAs": [{"method": "AM05", "program": "VASP 6.6.1", "values": {"formation energy": -0.035}, "volume_above_measured_percent": -4.6, "magnetic_order": "none"}, {"method": "BLYP", "program": "our DFT code", "values": {"formation energy": -0.186}, "volume_above_measured_percent": 5.8, "magnetic_order": "none", "vCPU_hours": 0.21, "longest_run": "Our DFT code, BLYP single point (6 atoms, 7×7×7 k-mesh, spin-polarised, light settings): 15 s on 4 vCPUs (Intel Xeon)"}, {"method": "PBE", "program": "VASP 6.6.1", "values": {"formation energy": -0.087}, "volume_above_measured_percent": 0.0, "magnetic_order": "none"}, {"method": "PBE", "program": "our DFT code", "values": {"formation energy": -0.088}, "volume_above_measured_percent": 0.1, "magnetic_order": "none", "vCPU_hours": 0.17, "longest_run": "Our DFT code, PBE single point (12 atoms, 216 k-points, spin-polarised, light settings): 25 s on 4 vCPUs (Intel Xeon)"}, {"method": "PBEsol", "program": "our DFT code", "values": {"formation energy": -0.058}, "volume_above_measured_percent": -4.2, "magnetic_order": "none", "vCPU_hours": 0.15, "longest_run": "Our DFT code, PBEsol single point (12 atoms, 216 k-points, spin-polarised, light settings): 24 s on 4 vCPUs (Intel Xeon)"}, {"method": "PBEsol", "program": "VASP 6.6.1", "values": {"formation energy": -0.057}, "volume_above_measured_percent": -4.2, "magnetic_order": "none"}, {"method": "revPBE", "program": "our DFT code", "values": {"formation energy": -0.089}, "volume_above_measured_percent": 1.6, "magnetic_order": "none", "vCPU_hours": 0.16, "longest_run": "Our DFT code, revPBE single point (12 atoms, 216 k-points, spin-polarised, light settings): 28 s on 4 vCPUs (Intel Xeon)"}, {"method": "RPBE", "program": "our DFT code", "values": {"formation energy": -0.09}, "volume_above_measured_percent": 2.2, "magnetic_order": "none", "vCPU_hours": 0.23, "longest_run": "Our DFT code, RPBE single point (12 atoms, 216 k-points, spin-polarised, light settings): 26 s on 4 vCPUs (Intel Xeon)"}], "GGAs with dispersion forces": [{"method": "BEEF-vdW", "program": "VASP 6.6.1", "values": {"formation energy": -0.135}, "volume_above_measured_percent": 1.5, "magnetic_order": "none"}, {"method": "optB86b-vdW", "program": "VASP 6.6.1", "values": {"formation energy": -0.105}, "volume_above_measured_percent": -2.1, "magnetic_order": "none"}, {"method": "optB88-vdW", "program": "VASP 6.6.1", "values": {"formation energy": -0.15}, "volume_above_measured_percent": 0.0, "magnetic_order": "none"}, {"method": "PBE+D3", "program": "our DFT code", "values": {"formation energy": -0.088}, "volume_above_measured_percent": -3.2, "magnetic_order": "none", "vCPU_hours": 0.21, "longest_run": "Our DFT code, PBE+D3 single point (12 atoms, 256 k-points, spin-polarised, light settings): 27 s on 4 vCPUs (Intel Xeon)"}, {"method": "rev-vdW-DF2", "program": "VASP 6.6.1", "values": {"formation energy": -0.107}, "volume_above_measured_percent": -1.8, "magnetic_order": "none"}, {"method": "revPBE+D3", "program": "our DFT code", "values": {"formation energy": -0.07}, "volume_above_measured_percent": -4.4, "magnetic_order": "none", "vCPU_hours": 0.14, "longest_run": "Our DFT code, revPBE+D3 single point (12 atoms, 256 k-points, spin-polarised, light settings): 13 s on 4 vCPUs (AMD EPYC)"}, {"method": "rVV10", "program": "VASP 6.6.1", "values": {"formation energy": -0.11}, "volume_above_measured_percent": 3.2, "magnetic_order": "none"}, {"method": "vdW-DF-cx", "program": "VASP 6.6.1", "values": {"formation energy": -0.086}, "volume_above_measured_percent": -3.7, "magnetic_order": "none"}, {"method": "vdW-DF2", "program": "VASP 6.6.1", "values": {"formation energy": -0.218}, "volume_above_measured_percent": 9.4, "magnetic_order": "none"}, {"method": "vdW-DF3-opt2", "program": "VASP 6.6.1", "values": {"formation energy": -0.106}, "volume_above_measured_percent": -2.2, "magnetic_order": "none"}, {"method": "BEEF-vdW, with its ensemble's spread", "program": "VASP 6.6.1", "relaxed_again_from": "r²SCAN", "uncertainty_of_the_calculation": {"formation energy": 0.11}, "values": {"formation energy": -0.135}}], "meta-GGAs": [{"method": "LAK", "program": "VASP 6.6.1", "values": {"formation energy": -0.162}, "volume_above_measured_percent": 7.9, "magnetic_order": "ferromagnetic", "notes_on_the_results": {"notes": ["Its formation energy is from double hcp La (space group P6_3/mmc, antiferromagnetic in LAK, unlike the real metal) and hcp Ru (space group P6_3/mmc)."]}}, {"method": "MS2", "program": "VASP 6.6.1", "notes": ["In our tests on magnetic metals, MS2's runs in VASP on one structure settled in states up to 0.17 eV per atom apart."], "values": {"formation energy": -0.058}, "volume_above_measured_percent": -3.3, "magnetic_order": "ferromagnetic, undecided"}, {"method": "revTPSS", "program": "VASP 6.6.1", "notes": ["In our tests this functional took one or more elements, which it isn't run on, to energies that seem too low by over 0.1 eV per atom. A compound could do the same."], "values": {"formation energy": -0.031}, "volume_above_measured_percent": -3.4, "magnetic_order": "none"}, {"method": "r²SCAN", "program": "our DFT code", "values": {"formation energy": -0.1, "cohesive energy": 5.61}, "volume_above_measured_percent": -0.8, "magnetic_order": "antiferromagnetic, undecided", "vCPU_hours": 0.86, "longest_run": "Our DFT code, r²SCAN relaxation (12 atoms, 512 k-points, spin-polarised, 9 steps): 58 s on 16 vCPUs (AMD EPYC)"}, {"method": "r²SCAN", "program": "VASP 6.6.1", "values": {"formation energy": -0.102, "cohesive energy": 5.6}, "volume_above_measured_percent": -0.8, "magnetic_order": "antiferromagnetic, undecided"}, {"method": "r²SCAN", "program": "ABINIT 10.8.3", "values": {"formation energy": -0.104}, "volume_above_measured_percent": -0.8, "magnetic_order": "ferromagnetic, undecided"}, {"method": "r²SCAN+D3", "program": "our DFT code", "values": {"formation energy": -0.101}, "volume_above_measured_percent": -2.7, "magnetic_order": "ferromagnetic, undecided", "vCPU_hours": 0.38, "longest_run": "Our DFT code, r²SCAN+D3 single point (6 atoms, 7×7×7 k-mesh, spin-polarised, light settings): 32 s on 4 vCPUs (Intel Xeon)"}, {"method": "r²SCAN+D4", "program": "our DFT code", "values": {"formation energy": -0.094}, "volume_above_measured_percent": -1.9, "magnetic_order": "ferromagnetic, undecided", "vCPU_hours": 0.68, "longest_run": "Our DFT code, r²SCAN+D4 single point (12 atoms, 512 k-points, spin-polarised): 75 s on 16 vCPUs (AMD EPYC)"}, {"method": "r²SCAN+rVV10", "program": "our DFT code", "values": {"formation energy": -0.093, "cohesive energy": 5.97}, "volume_above_measured_percent": -2.4, "magnetic_order": "ferromagnetic, undecided", "vCPU_hours": 0.8, "longest_run": "Our DFT code, r²SCAN+rVV10 single point (12 atoms, 512 k-points, spin-polarised): 78 s on 16 vCPUs (AMD EPYC)"}, {"method": "SCAN", "program": "VASP 6.6.1", "values": {"formation energy": -0.115}, "volume_above_measured_percent": -2.3, "magnetic_order": "ferromagnetic, undecided"}], "hybrid functionals": [{"method": "B3LYP", "program": "our DFT code", "values": {"formation energy": -0.228}, "volume_above_measured_percent": 4.1, "magnetic_order": "ferrimagnetic", "vCPU_hours": 25, "longest_run": "Our DFT code, B3LYP relaxation (12 atoms, 64 k-points, spin-polarised, 10 steps): 55 min on 16 vCPUs (Intel Xeon)", "notes_on_the_results": {"notes": ["Its relaxed structure has space group R-3m.", "Its ground state is ferrimagnetic by opposed spins, unequal in size or number, on sites that are all alike in the starting structure."]}}, {"method": "HSE06", "program": "our DFT code", "values": {"formation energy": -0.132}, "volume_above_measured_percent": -0.9, "magnetic_order": "ferromagnetic", "vCPU_hours": 16, "longest_run": "Our DFT code, HSE06 relaxation (12 atoms, 64 k-points, spin-polarised, 6 steps): 27 min on 16 vCPUs (Intel Xeon)", "notes_on_the_results": {"notes": ["Its relaxed structure has space group R-3m."]}}, {"method": "HSE06+D3", "program": "our DFT code", "values": {"formation energy": -0.144}, "volume_above_measured_percent": -7.1, "magnetic_order": "none", "vCPU_hours": 4.1, "longest_run": "Our DFT code, HSE06+D3 single point (12 atoms, 64 k-points, spin-polarised): 4.8 min on 16 vCPUs (AMD EPYC)"}, {"method": "HSEsol", "program": "our DFT code", "values": {"formation energy": -0.097}, "volume_above_measured_percent": -3.8, "magnetic_order": "ferrimagnetic", "vCPU_hours": 18, "longest_run": "Our DFT code, HSEsol relaxation (12 atoms, 64 k-points, spin-polarised, 8 steps): 36 min on 16 vCPUs (AMD EPYC)", "notes_on_the_results": {"notes": ["Its relaxed structure has space group R-3m.", "Its ground state is ferrimagnetic by opposed spins, unequal in size or number, on sites that are all alike in the starting structure."]}}, {"method": "PBE0", "program": "our DFT code", "values": {"formation energy": -0.124}, "volume_above_measured_percent": -2.4, "magnetic_order": "none", "vCPU_hours": 17, "longest_run": "Our DFT code, PBE0 relaxation (12 atoms, 64 k-points, spin-polarised, 6 steps): 27 min on 16 vCPUs (Intel Xeon)"}, {"method": "r²SCAN0", "program": "our DFT code", "values": {"formation energy": -0.254}, "volume_above_measured_percent": 1.0, "magnetic_order": "ferromagnetic", "vCPU_hours": 23, "longest_run": "Our DFT code, r²SCAN0 single point (12 atoms, 64 k-points, spin-polarised): 35 min on 16 vCPUs (Intel Xeon)"}, {"method": "r²SCANh", "program": "our DFT code", "values": {"formation energy": -0.14}, "volume_above_measured_percent": 0.2, "magnetic_order": "ferromagnetic, undecided", "vCPU_hours": 9.7, "longest_run": "Our DFT code, r²SCANh relaxation (12 atoms, 64 k-points, spin-polarised, 5 steps): 17 min on 16 vCPUs (Intel Xeon)"}]}, "without_a_value": [{"methods": ["HSE06 in VASP"], "why": "It gave no result. The magnetic cell is over our size limit for HSE06 in VASP, which counts its volume, electrons and k-points."}, {"methods": ["r²SCAN-L in VASP"], "why": "Our set-up doesn't run it."}, {"methods": ["OFR2 in VASP"], "why": "Our set-up doesn't run it."}, {"methods": ["AFQMC on cohesion, on r²SCAN in our DFT code"], "why": "Our set-up doesn't run it: AFQMC isn't set up for La, for want of an atomic dataset with which its Hartree–Fock and RPA parts are known to be sound."}, {"methods": ["diffusion Monte Carlo on cohesion, on r²SCAN in our DFT code"], "why": "Our set-up doesn't run it: As it's set up here, diffusion Monte Carlo takes only an insulator without moments, and this crystal isn't one."}, {"methods": ["the RPA on formation and cohesion, on r²SCAN in our DFT code"], "why": "It gave no result. With the coarse k-mesh and low cutoff of one of the RPA's runs, r²SCAN gives it other moments than with fine settings."}]}